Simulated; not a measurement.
{"formula": "PbMoO4", "space_group": "I4_1/a", "property": "the electronic and static permittivities, Born charges and optical vibrations at Γ", "method": {"name": "the dielectric response, starting from the crystal as relaxed in PBE", "program": "our DFT code", "run_in": "PBE", "as_run": ["Our DFT code calculated the response to a field and the vibrations at Γ by perturbation theory in PBE, for the relaxed crystal."], "by_quantity": ["birefringence: PBE, of the electrons alone, at long wavelengths; in size", "refractive index: PBE, of the electrons alone, at long wavelengths"], "in_general": "Perturbation theory gives the electronic permittivity and, except in most magnets, the Born charges. Where it can't take the ground state's functional, another stands in. Harmonic vibrations give the ions' part. Against measurements, r²SCAN's electronic permittivity was typically 5% off (HSE06's 2%), at worst 31% high or 66% low, and the top frequency 3%. Across 120 crystals, r²SCAN's static permittivity was typically 4% off below 20, and 21% above. Our DFT code gives the electrons' response and force constants. A repeat uses VASP. Our own scripts take slopes where runs give only forces or Berry phases, impose symmetry and sum rules, find the modes, and apply Gonze and Lee's formulas."}, "notes": ["Our DFT code calculated the response to a field and the vibrations at Γ by perturbation theory in PBE, for the relaxed crystal."], "structure": {"origin_choice": 2, "cell": {"a": 5.51, "c": 12.313}, "sites": [["Pb", "4a", 0, 0.25, 0.125], ["Mo", "4b", 0, 0.25, 0.625], ["O", "16f", 0.1346, 0.0154, 0.705]], "relaxed_in": "PBE", "starting_structure": "a measured one from the Crystallography Open Database"}, "values": {"electronic_permittivity": 5.07, "static_permittivity": 37.7, "refractive_index": 2.251, "birefringence": 0.092, "lowest_optical_vibration_at_Γ_in_cm⁻¹": 50, "highest_vibration_at_Γ_without_the_longitudinal_shift_in_cm⁻¹": 856, "highest_vibration_at_Γ_with_the_longitudinal_shift_in_cm⁻¹": 862}, "notes_on_the_results": {"notes": ["Electronic permittivity ε∞, with the ions held: 5.21 in the plane of a and b and 4.80 along c, with a mean of 5.07. Well below the gap and above the vibrations, the mean gives a refractive index of 2.251, and the birefringence is 0.092, with the lower index for a field along c.", "Born charges in e, as means over directions: Pb +3.91, Mo +4.68, O −2.15 (principal values −4.14, −1.50 and −0.80).", "Static permittivity, with the ions free and the cell held: 35.5 in the plane of a and b and 42.0 along c, with a mean of 37.7. Of the 32.6 that the ions add to the mean, 18.5 comes from the vibration at 68 cm⁻¹ (kinetic energy 37% Pb, 33% O and 30% Mo) and 11.6 from that at 52 cm⁻¹ (43% Pb, 35% Mo and 22% O). The polar vibrations' mean frequency, weighted by what each adds and taken over inverse squares, is 63 cm⁻¹.", "Optical vibrations at Γ, without the longitudinal shift, run from 50 to 856 cm⁻¹, and number 33. The lowest one's kinetic energy is 95% Pb, and the highest one's 100% O. With the field that a long polar wave brings, the highest frequency in any direction is 862 cm⁻¹, and that vibration's kinetic energy is 79% O and 21% Mo."]}, "run_times": {"this_calculation": ["Our DFT code, PBE DFPT Γ-point phonons, permittivity and Born charges with their ground state (12 atoms, 75 k-points, 144-point k-mesh for the field's response in a reduced basis): 90 s on 16 vCPUs (Intel Xeon)."]}}